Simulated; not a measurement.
{"formula": "Ba7Ru4O15Cl2", "space_group": "R-3m", "property": "Mössbauer parameters", "of": {"nucleus": "99Ru"}, "method": {"name": "r²SCAN", "program": "dft", "known_error": "In our tests its isomer shifts missed 11 measured ones by 0.06 mm/s on average, of a range of 1.9."}, "notes": ["The parameters are for atoms at rest. Velocities are for the γ ray of 89.4 keV. The coupling is eQVzz, for the excited level's tabulated quadrupole moment Q of +231 mb (Stone, IAEA, INDC(NDS)-0833, 2021). A site's number counts its element's sites in the structure's order.", "The hyperfine field rests on the calculated magnetic order, leaves out its orbital and dipolar parts, which can be as large, and isn't given as a value. In our tests on two oxides, with parallel spins, it was 0.9 and 2.9 times the measured one.", "The isomer shift is against Ru metal, from the density at the nucleus by a straight line that is fitted to the measured shifts of 11 sites. Four of those are complex ions, which we calculated in salts of our own choice. We haven't compared this nucleus's calculated couplings with measured ones.", "The gradients are those of the magnetic state, whose order, uneven filling of the orbitals or slight distortion can give a site a gradient or an asymmetry that the structure's symmetry forbids.", "The gradient at Ru depends on how its open d shell is filled, which spin–orbit coupling, left out here, can change. In our tests on four salts of Fe with nearly degenerate d orbitals, the splittings were mostly 1.6 to 3 times too large.", "The remaining notes are on the crystal's structure and ground state.", "Without a U, r²SCAN can turn an insulating oxide or halide with moments into a metal.", "r²SCAN can give a metal moments that are too large, or that the real one lacks, and can choose the wrong order."], "caution": "The crystal's structure or ground state is in some doubt; see the notes after the results.", "structure": {"cell": {"a": 5.807, "c": 51.894}, "sites": [["Ba", "3a", 0, 0, 0], ["Ba", "6c", 0, 0, 0.0833], ["Ba", "6c", 0, 0, 0.2064], ["Ba", "6c", 0, 0, 0.2866], ["Ru", "6c", 0, 0, 0.3539], ["Ru", "6c", 0, 0, 0.4061], ["O", "9e", 0.5, 0, 0], ["O", "18h", 0.1515, 0.8485, 0.6212], ["O", "18h", 0.1604, 0.8396, 0.4245], ["Cl", "6c", 0, 0, 0.1441]], "relaxed_in": "r²SCAN", "starting_structure": "a measured one from the Crystallography Open Database"}, "values": {"sites": {"Ru1": {"isomer_shift_mm_per_s": -0.29, "quadrupole_coupling_mm_per_s": -0.01, "Vzz_1e21_V_per_m2": -0.113, "asymmetry": 0, "Vzz_axis": "along c", "contact_hyperfine_field_T": null}, "Ru2": {"isomer_shift_mm_per_s": 0.04, "quadrupole_coupling_mm_per_s": -0.08, "Vzz_1e21_V_per_m2": -1.08, "asymmetry": 0, "Vzz_axis": "along c", "contact_hyperfine_field_T": null}}, "mean_isomer_shift_mm_per_s": -0.12}, "ground_state": {"method": "r²SCAN", "program": "dft", "energy_above_hull_meV_per_atom": 0, "magnetic_order": "ferrimagnetic", "kind_of_order_is_decided_in_this_method": false}, "notes_on_the_results": {"notes": ["At Ru1 the calculation gives a contact hyperfine field of +31.9 T, counted as positive along the crystal's net spin moment.", "At Ru2 the calculation gives a contact hyperfine field of −47.2 T, counted as positive along the crystal's net spin moment.", "By Löwdin's projections, Ru1's d orbitals hold 6.28 electrons, and dxy + dx²−y² − (dxz + dyz)/2 − dz² is +0.02, with z along the axis of Vzz; Ru2's d orbitals hold 6.05 electrons, and dxy + dx²−y² − (dxz + dyz)/2 − dz² is 0.00, with z along the axis of Vzz. These counts move charge from anions to cations, so they compare only between sites with like neighbours, and to about 0.03 electron. A positive imbalance makes Vzz more positive, but uneven p orbitals, which aren't counted, often outweigh it.", "The remaining notes are on the crystal's structure and ground state.", "The magnetic order is undecided, since the lowest states are too close to rank with confidence.", "The Ru ions lie on a symmetry axis and, by a rough count from the net moment, may have their d level partly filled, and no run started from a Jahn–Teller distortion that alternates from ion to ion. So r²SCAN could have missed a gap that needs such a distortion, or an order of the orbitals or charges.", "The ground state leaves out spin–orbit coupling, which is strong on Ru, and can change or remove the moments, and with them the order and any gap."]}, "run_times": {"this_property": ["r²SCAN single point with electric field gradients, 2 runs (28 atoms, spin-polarised): 35 s (98 k-points) and 57 s (196 k-points) on 16 vCPUs (AMD EPYC).", "r²SCAN single point (28 atoms, 200 k-points, spin-polarised): 59 s on 16 vCPUs (AMD EPYC).", "Together these used 40 vCPU-minutes."]}}